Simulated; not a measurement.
{"material": "amorphous Ti₀.₆Si₀.₄O₁.₄₅N₀.₃₆ on InP", "family": "amorphous insulators on silicon, germanium and other cubic channels", "design": {"channel": "InP", "host": "Ti", "guest": "Si", "share": 0.4, "nitrogen": 0.2}, "what": "one periodic stack of amorphous Ti₀.₆Si₀.₄O₁.₄₅N₀.₃₆ and InP(001), with two interfaces", "formula": "In48Ti33N22O89P40Si22", "method": "A stack is periodic, with two abrupt interfaces on InP(001), and has no native oxide, interlayer, hydrogen or fixed charge. Both of the channel's faces end in In. The insulator has just enough extra anions to take the electrons of the faces' cut bonds. The insulator was melted and quenched between the faces by the learned potential PET-MAD, with every mass set to 25 u, under restraints that keep the channel whole, its back bonds free of anions, the anions apart and the film unpolarised. Then r²SCAN relaxed it for up to about eight steps at one k-point, with the channel's inner planes held, and lined up the two sides by the potentials at their atoms. The insulator's edges are medians over 6 cells of the glass alone, which PET-MAD quenched and r²SCAN relaxed. They are from PBE0 with 1/ε∞ of exact exchange, in one snapshot of PET-MAD's zero-point and 300 K vibrations. The channel's edges are HSE06's at r²SCAN's lattice, with the valence edge raised as spin–orbit coupling raises r²SCAN's. The code is our DFT code, but for the channel's lattice and spin–orbit shift and the glass's ε∞, which are VASP's.", "check_against_measurements": {"summary": "This method failed its check, against internal photoemission from one group on 12 channels and photoemission from seven groups on silicon. Between channels, a change in the insulator's conduction edge over the channel's valence edge was 0.68 eV off (root mean square), where 0.5 was allowed and predicting no change gives 0.70. A change of insulator was 0.69 eV off for electrons, against 0.64, and 0.87 for holes, against 0.92. Without silica, both were about twice as far off as predicting no change. Against internal photoemission, the conduction edges of insulators other than silica lay 0.5 eV too low on silicon, on average, and 0.5 eV too high on germanium. Barriers for holes were 0.7 eV too high on average, and Al₂O₃'s and HfO₂'s on silicon 0.9 to 2.3 eV too high. Nine of the alloy channels weren't compared, SiGe among them. The channel's gap, which the barrier for electrons subtracts, is unchecked, as are the density, the permittivity and the bonds.", "properties": {}}, "caveats": ["The potential feels no long-range field, and it sets where the ions near the interface end up, and so the interface's dipole. Melting eight pairs again in r²SCAN moved their mean barriers by up to 0.7 eV, and the standard errors leave that out.", "A stack has a gap if r²SCAN gives it over 0.3 eV at its one k-point. The others are averaged in, and the mean is unsound if they are the majority.", "By our own rule, a cell is partly crystallised if its cations' strongest Bragg peak is over half a perfect crystal's. Glassy ones have 0.15 to 0.4 of it, and some lie between.", "The hybrid's gaps of these glasses can miss those of real films by about 2 eV either way. Silica's is 9.9 eV against a measured 8.9 (Afanas'ev and Stesmans, 2000)."], "this_stack": {"electron_barrier_ev": 1.839, "hole_barrier_ev": 1.553, "r2scan_gap_at_one_k_point_ev": 1.544}, "mean_of_all_stacks": {"electron_barrier_ev": 1.77, "hole_barrier_ev": 1.621, "percent_with_a_gap": 100.0}, "partly_crystallised": false, "strongest_bragg_peak_of_the_cations": 0.165, "mean_atom_of_the_channel_faces": {"bonds_to_insulator_anions": 2.438, "bonds_to_insulator_cations": 0.438, "bonds_along_the_face": 0.0, "share_with_under_four_bonds": 0.0}, "largest_force_left_ev_angstrom": 0.131, "quench_ps": 13.8, "structure_from_learned_potential": {"lattice_angstrom": [[11.81, 0.0, 0.0], [0.0, 11.81, 0.0], [0.0, 0.0, 33.23]], "sites_fractional": [["In", 0.9998, 0.9719, 0.4438], ["In", 0.2741, 0.2781, 0.4457], ["In", 0.9873, 0.5022, 0.4424], ["In", 0.2717, 0.7655, 0.4525], ["In", 0.4849, 0.9911, 0.4516], ["In", 0.7572, 0.2569, 0.438], ["In", 0.5009, 0.5086, 0.4308], ["In", 0.7622, 0.7611, 0.4417], ["P", 0.1254, 0.3766, 0.4012], ["P", 0.3756, 0.1233, 0.4033], ["P", 0.137, 0.8646, 0.3998], ["P", 0.3667, 0.6373, 0.3975], ["P", 0.6333, 0.3738, 0.3933], ["P", 0.8756, 0.1097, 0.4029], ["P", 0.6209, 0.8829, 0.4038], ["P", 0.8777, 0.6314, 0.3957], ["In", 0.001, 0.2473, 0.3571], ["In", 0.2518, 0.0017, 0.3563], ["In", 0.0059, 0.7519, 0.354], ["In", 0.247, 0.5005, 0.355], ["In", 0.4976, 0.2451, 0.3555], ["In", 0.7458, 0.9982, 0.3554], ["In", 0.504, 0.7544, 0.3557], ["In", 0.7556, 0.5056, 0.3529], ["P", 0.125, 0.125, 0.311], ["P", 0.375, 0.375, 0.311], ["P", 0.125, 0.625, 0.311], ["P", 0.375, 0.875, 0.311], ["P", 0.625, 0.125, 0.311], ["P", 0.875, 0.375, 0.311], ["P", 0.625, 0.625, 0.311], ["P", 0.875, 0.875, 0.311], ["In", 0.0, 0.0, 0.2665], ["In", 0.25, 0.25, 0.2665], ["In", 0.0, 0.5, 0.2665], ["In", 0.25, 0.75, 0.2665], ["In", 0.5, 0.0, 0.2665], ["In", 0.75, 0.25, 0.2665], ["In", 0.5, 0.5, 0.2665], ["In", 0.75, 0.75, 0.2665], ["P", 0.125, 0.375, 0.2221], ["P", 0.375, 0.125, 0.2221], ["P", 0.125, 0.875, 0.2221], ["P", 0.375, 0.625, 0.2221], ["P", 0.625, 0.375, 0.2221], ["P", 0.875, 0.125, 0.2221], ["P", 0.625, 0.875, 0.2221], ["P", 0.875, 0.625, 0.2221], ["In", 0.0, 0.25, 0.1777], ["In", 0.25, 0.0, 0.1777], ["In", 0.0, 0.75, 0.1777], ["In", 0.25, 0.5, 0.1777], ["In", 0.5, 0.25, 0.1777], ["In", 0.75, 0.0, 0.1777], ["In", 0.5, 0.75, 0.1777], ["In", 0.75, 0.5, 0.1777], ["P", 0.125, 0.125, 0.1333], ["P", 0.375, 0.375, 0.1333], ["P", 0.125, 0.625, 0.1333], ["P", 0.375, 0.875, 0.1333], ["P", 0.625, 0.125, 0.1333], ["P", 0.875, 0.375, 0.1333], ["P", 0.625, 0.625, 0.1333], ["P", 0.875, 0.875, 0.1333], ["In", 0.0087, 0.9916, 0.0908], ["In", 0.2489, 0.2568, 0.0898], ["In", 0.0098, 0.4953, 0.09], ["In", 0.2523, 0.7463, 0.0882], ["In", 0.5083, 0.9951, 0.0896], ["In", 0.7409, 0.2559, 0.0891], ["In", 0.5015, 0.5, 0.0833], ["In", 0.7514, 0.7453, 0.0891], ["P", 0.1491, 0.3976, 0.0426], ["P", 0.3899, 0.1372, 0.0505], ["P", 0.1275, 0.8698, 0.0431], ["P", 0.3716, 0.6352, 0.0384], ["P", 0.6225, 0.3646, 0.0371], ["P", 0.8774, 0.122, 0.0533], ["P", 0.6264, 0.8678, 0.0429], ["P", 0.883, 0.6199, 0.0476], ["In", 0.0147, 0.2501, 0.0207], ["In", 0.2669, 0.0064, 0.011], ["In", 0.9991, 0.7396, 0.9993], ["In", 0.2476, 0.5557, 0.9789], ["In", 0.4505, 0.2552, 0.9881], ["In", 0.7708, 0.9904, 0.0083], ["In", 0.4957, 0.7632, 0.9925], ["In", 0.7861, 0.469, 0.0039], ["N", 0.2389, 0.6135, 0.6266], ["O", 0.1038, 0.3005, 0.9388], ["O", 0.068, 0.0593, 0.7779], ["O", 0.7938, 0.7656, 0.6743], ["O", 0.5878, 0.0612, 0.4952], ["O", 0.413, 0.541, 0.8363], ["O", 0.7564, 0.7153, 0.5906], ["O", 0.2137, 0.1227, 0.63], ["O", 0.7684, 0.4587, 0.7601], ["O", 0.0518, 0.0313, 0.5861], ["O", 0.0298, 0.1359, 0.6891], ["Si", 0.9676, 0.3208, 0.934], ["Si", 0.5056, 0.5596, 0.8007], ["N", 0.6558, 0.2713, 0.7415], ["O", 0.708, 0.7307, 0.507], ["Si", 0.4058, 0.0066, 0.936], ["Ti", 0.549, 0.7991, 0.818], ["Si", 0.0037, 0.9076, 0.5996], ["Ti", 0.2068, 0.0299, 0.795], ["Ti", 0.7973, 0.8, 0.5474], ["Ti", 0.1774, 0.1093, 0.6839], ["O", 0.4338, 0.3546, 0.4537], ["Si", 0.1219, 0.8397, 0.6749], ["O", 0.2718, 0.877, 0.7851], ["O", 0.6323, 0.6241, 0.4466], ["Ti", 0.679, 0.5779, 0.4963], ["O", 0.0024, 0.8566, 0.6984], ["Si", 0.2075, 0.9518, 0.8887], ["O", 0.9514, 0.8525, 0.5585], ["Ti", 0.0904, 0.7129, 0.9083], ["Si", 0.801, 0.8174, 0.7885], ["O", 0.0815, 0.7532, 0.796], ["O", 0.9453, 0.4242, 0.9039], ["Ti", 0.2049, 0.5037, 0.76], ["O", 0.4708, 0.2845, 0.8517], ["O", 0.5407, 0.3262, 0.5578], ["Ti", 0.7522, 0.4816, 0.8135], ["N", 0.2151, 0.4876, 0.7013], ["Si", 0.2524, 0.6145, 0.6788], ["O", 0.9631, 0.7979, 0.9105], ["O", 0.4951, 0.4523, 0.771], ["Ti", 0.6828, 0.272, 0.5669], ["N", 0.7292, 0.0677, 0.7864], ["N", 0.8396, 0.521, 0.6289], ["O", 0.262, 0.3887, 0.7917], ["O", 0.1323, 0.6743, 0.5556], ["O", 0.9092, 0.334, 0.4635], ["O", 0.7283, 0.3216, 0.6154], ["O", 0.3612, 0.2557, 0.5146], ["N", 0.352, 0.9093, 0.4875], ["Ti", 0.3545, 0.2762, 0.8113], ["O", 0.3075, 0.7929, 0.5792], ["O", 0.4401, 0.5061, 0.6207], ["Ti", 0.7046, 0.6405, 0.9232], ["N", 0.3393, 0.5868, 0.9202], ["O", 0.2758, 0.6662, 0.7652], ["O", 0.5668, 0.0099, 0.7294], ["Si", 0.6182, 0.0188, 0.5403], ["Ti", 0.3674, 0.653, 0.8706], ["N", 0.0623, 0.5327, 0.7689], ["O", 0.6229, 0.4516, 0.6988], ["O", 0.7009, 0.1054, 0.971], ["N", 0.4954, 0.6873, 0.7768], ["N", 0.1351, 0.2305, 0.5619], ["Ti", 0.9919, 0.6276, 0.802], ["O", 0.7993, 0.5819, 0.9574], ["O", 0.434, 0.2305, 0.7673], ["N", 0.7, 0.1673, 0.8895], ["O", 0.9131, 0.3504, 0.9784], ["O", 0.3995, 0.4192, 0.9738], ["O", 0.4866, 0.7513, 0.8654], ["Si", 0.1706, 0.1028, 0.5843], ["O", 0.7873, 0.5718, 0.8776], ["Ti", 0.5083, 0.3314, 0.7374], ["Si", 0.8552, 0.8674, 0.9271], ["O", 0.5115, 0.9491, 0.5598], ["Ti", 0.8629, 0.902, 0.6831], ["Si", 0.3993, 0.7064, 0.7394], ["O", 0.8806, 0.8766, 0.9762], ["O", 0.7391, 0.4793, 0.5469], ["N", 0.0989, 0.6435, 0.958], ["N", 0.9601, 0.435, 0.5469], ["O", 0.7421, 0.7919, 0.9203], ["N", 0.8305, 0.3377, 0.6895], ["Ti", 0.7417, 0.2195, 0.7871], ["Ti", 0.8418, 0.3829, 0.5097], ["N", 0.3362, 0.1253, 0.9555], ["O", 0.6495, 0.1248, 0.5694], ["N", 0.3932, 0.6241, 0.6966], ["O", 0.3056, 0.6373, 0.4948], ["Si", 0.279, 0.3682, 0.682], ["N", 0.0737, 0.6218, 0.4807], ["O", 0.9147, 0.203, 0.9183], ["O", 0.1226, 0.1242, 0.9943], ["Si", 0.8355, 0.3782, 0.6408], ["O", 0.2358, 0.2498, 0.6992], ["Ti", 0.0174, 0.7439, 0.5098], ["Ti", 0.8882, 0.1826, 0.7083], ["Ti", 0.9166, 0.0624, 0.7962], ["O", 0.2762, 0.4725, 0.5621], ["O", 0.2441, 0.7104, 0.8436], ["N", 0.1043, 0.8185, 0.6221], ["Si", 0.3075, 0.4941, 0.6095], ["O", 0.6047, 0.6337, 0.6527], ["Si", 0.2163, 0.7604, 0.7988], ["Ti", 0.519, 0.3405, 0.5038], ["O", 0.7275, 0.935, 0.5427], ["O", 0.8445, 0.9918, 0.9075], ["O", 0.9081, 0.4825, 0.8264], ["N", 0.5627, 0.6387, 0.9529], ["N", 0.2597, 0.0254, 0.5531], ["Si", 0.7278, 0.3844, 0.7207], ["O", 0.8084, 0.5151, 0.4766], ["O", 0.7005, 0.8128, 0.8218], ["O", 0.1303, 0.0874, 0.4684], ["Ti", 0.2075, 0.9914, 0.4995], ["O", 0.1893, 0.8305, 0.9106], ["Si", 0.7007, 0.0021, 0.7416], ["Ti", 0.1915, 0.5648, 0.5149], ["O", 0.5825, 0.4485, 0.9027], ["Ti", 0.1801, 0.1619, 0.9458], ["Ti", 0.8618, 0.5455, 0.5715], ["O", 0.2647, 0.3799, 0.6327], ["Si", 0.9152, 0.5239, 0.8735], ["O", 0.5388, 0.0212, 0.9259], ["O", 0.1378, 0.049, 0.9138], ["O", 0.406, 0.834, 0.7229], ["N", 0.8871, 0.2049, 0.7629], ["O", 0.7426, 0.8649, 0.7462], ["O", 0.8996, 0.6626, 0.5362], ["O", 0.703, 0.3413, 0.8316], ["O", 0.5512, 0.2429, 0.9353], ["Ti", 0.9838, 0.2922, 0.5708], ["O", 0.1648, 0.9593, 0.8436], ["O", 0.4889, 0.9283, 0.8006], ["Ti", 0.5981, 0.3066, 0.879], ["O", 0.2682, 0.1581, 0.8211], ["O", 0.8958, 0.1258, 0.8455], ["O", 0.1819, 0.7259, 0.6923], ["O", 0.8539, 0.6898, 0.7853], ["O", 0.418, 0.3758, 0.6911], ["Ti", 0.2463, 0.3258, 0.5383], ["Si", 0.8371, 0.1213, 0.8897], ["O", 0.6293, 0.5698, 0.8213], ["Ti", 0.4272, 0.9647, 0.751], ["O", 0.3923, 0.9078, 0.9718], ["O", 0.9108, 0.8304, 0.4748], ["O", 0.6789, 0.2999, 0.4967], ["O", 0.9016, 0.932, 0.6308], ["O", 0.542, 0.493, 0.5001], ["Ti", 0.4744, 0.5133, 0.9371], ["Si", 0.1948, 0.7263, 0.5965], ["O", 0.9497, 0.3144, 0.6225], ["O", 0.1246, 0.8623, 0.4997], ["O", 0.8974, 0.9088, 0.8001], ["O", 0.0193, 0.614, 0.8666], ["Si", 0.6279, 0.1263, 0.9314], ["O", 0.3028, 0.0555, 0.7468], ["O", 0.191, 0.4041, 0.4957], ["Ti", 0.5037, 0.5305, 0.6705], ["N", 0.7981, 0.0425, 0.7044], ["Ti", 0.3683, 0.9075, 0.5495], ["Ti", 0.7494, 0.6554, 0.642], ["O", 0.3433, 0.9735, 0.8942], ["O", 0.8461, 0.2504, 0.546], ["O", 0.1938, 0.9526, 0.6829]]}, "structure_after_r2scan": {"lattice_angstrom": [[11.81, 0.0, 0.0], [0.0, 11.81, 0.0], [0.0, 0.0, 33.23]], "sites_fractional": [["In", 0.9781, 0.9474, 0.4447], ["In", 0.2626, 0.2672, 0.4442], ["In", 0.9806, 0.5006, 0.4426], ["In", 0.2668, 0.7632, 0.4509], ["In", 0.4736, 0.9897, 0.4523], ["In", 0.753, 0.2543, 0.4409], ["In", 0.4889, 0.4985, 0.4324], ["In", 0.7457, 0.7482, 0.4413], ["P", 0.1207, 0.3771, 0.401], ["P", 0.3753, 0.1218, 0.4015], ["P", 0.1315, 0.8659, 0.3999], ["P", 0.3633, 0.6341, 0.3973], ["P", 0.6295, 0.3706, 0.395], ["P", 0.8738, 0.1065, 0.4056], ["P", 0.6135, 0.8811, 0.4045], ["P", 0.8721, 0.6294, 0.3957], ["In", 0.9993, 0.2456, 0.3576], ["In", 0.2507, 0.0009, 0.356], ["In", 0.0029, 0.749, 0.354], ["In", 0.2436, 0.4976, 0.3548], ["In", 0.4977, 0.2436, 0.3553], ["In", 0.7435, 0.9966, 0.3566], ["In", 0.5016, 0.7514, 0.3558], ["In", 0.7511, 0.501, 0.3534], ["P", 0.125, 0.125, 0.311], ["P", 0.375, 0.375, 0.311], ["P", 0.125, 0.625, 0.311], ["P", 0.375, 0.875, 0.311], ["P", 0.625, 0.125, 0.311], ["P", 0.875, 0.375, 0.311], ["P", 0.625, 0.625, 0.311], ["P", 0.875, 0.875, 0.311], ["In", 0.0, 0.0, 0.2665], ["In", 0.25, 0.25, 0.2665], ["In", 0.0, 0.5, 0.2665], ["In", 0.25, 0.75, 0.2665], ["In", 0.5, 0.0, 0.2665], ["In", 0.75, 0.25, 0.2665], ["In", 0.5, 0.5, 0.2665], ["In", 0.75, 0.75, 0.2665], ["P", 0.125, 0.375, 0.2221], ["P", 0.375, 0.125, 0.2221], ["P", 0.125, 0.875, 0.2221], ["P", 0.375, 0.625, 0.2221], ["P", 0.625, 0.375, 0.2221], ["P", 0.875, 0.125, 0.2221], ["P", 0.625, 0.875, 0.2221], ["P", 0.875, 0.625, 0.2221], ["In", 0.0, 0.25, 0.1777], ["In", 0.25, 0.0, 0.1777], ["In", 0.0, 0.75, 0.1777], ["In", 0.25, 0.5, 0.1777], ["In", 0.5, 0.25, 0.1777], ["In", 0.75, 0.0, 0.1777], ["In", 0.5, 0.75, 0.1777], ["In", 0.75, 0.5, 0.1777], ["P", 0.125, 0.125, 0.1333], ["P", 0.375, 0.375, 0.1333], ["P", 0.125, 0.625, 0.1333], ["P", 0.375, 0.875, 0.1333], ["P", 0.625, 0.125, 0.1333], ["P", 0.875, 0.375, 0.1333], ["P", 0.625, 0.625, 0.1333], ["P", 0.875, 0.875, 0.1333], ["In", 0.0045, 0.9953, 0.0901], ["In", 0.2467, 0.2588, 0.0892], ["In", 0.0092, 0.4962, 0.0901], ["In", 0.2481, 0.7499, 0.0875], ["In", 0.5055, 0.9969, 0.0891], ["In", 0.7361, 0.2606, 0.0886], ["In", 0.4985, 0.5022, 0.0826], ["In", 0.7471, 0.7492, 0.0889], ["P", 0.1459, 0.3996, 0.0414], ["P", 0.3853, 0.1376, 0.0495], ["P", 0.1191, 0.8702, 0.0424], ["P", 0.3641, 0.6357, 0.0375], ["P", 0.616, 0.3675, 0.036], ["P", 0.8719, 0.1266, 0.0528], ["P", 0.62, 0.8685, 0.0416], ["P", 0.8797, 0.6211, 0.0496], ["In", 0.0073, 0.2557, 0.0193], ["In", 0.2574, 0.0081, 0.0111], ["In", 0.9842, 0.742, 0.9988], ["In", 0.2355, 0.5601, 0.9775], ["In", 0.4367, 0.2561, 0.9868], ["In", 0.7588, 0.0002, 0.008], ["In", 0.4849, 0.7642, 0.9911], ["In", 0.7812, 0.4756, 0.0046], ["N", 0.2205, 0.6111, 0.6251], ["O", 0.0904, 0.2981, 0.938], ["O", 0.0419, 0.0479, 0.7773], ["O", 0.7805, 0.7606, 0.6751], ["O", 0.5784, 0.0545, 0.4959], ["O", 0.396, 0.5414, 0.8355], ["O", 0.7583, 0.7039, 0.5906], ["O", 0.2064, 0.1192, 0.6316], ["O", 0.7541, 0.4491, 0.757], ["O", 0.0424, 0.0305, 0.5873], ["O", 0.0206, 0.1258, 0.6918], ["Si", 0.9557, 0.3262, 0.9327], ["Si", 0.4867, 0.5579, 0.7993], ["N", 0.6327, 0.2674, 0.7396], ["O", 0.6936, 0.7202, 0.5093], ["Si", 0.3923, 0.0067, 0.9356], ["Ti", 0.5176, 0.8051, 0.815], ["Si", 0.991, 0.9071, 0.5988], ["Ti", 0.1821, 0.0232, 0.7929], ["Ti", 0.7892, 0.7928, 0.5465], ["Ti", 0.1708, 0.1023, 0.6867], ["O", 0.4217, 0.345, 0.4558], ["Si", 0.1065, 0.8355, 0.6733], ["O", 0.2443, 0.8732, 0.7818], ["O", 0.6182, 0.6184, 0.4477], ["Ti", 0.6663, 0.57, 0.4973], ["O", 0.9876, 0.8543, 0.6971], ["Si", 0.1967, 0.9462, 0.8881], ["O", 0.9413, 0.8511, 0.5577], ["Ti", 0.0715, 0.7142, 0.9077], ["Si", 0.7693, 0.8104, 0.788], ["O", 0.0561, 0.7523, 0.7922], ["O", 0.9356, 0.4351, 0.9048], ["Ti", 0.1826, 0.4992, 0.7586], ["O", 0.4472, 0.2787, 0.8486], ["O", 0.5373, 0.3221, 0.5596], ["Ti", 0.7313, 0.4725, 0.8094], ["N", 0.196, 0.4856, 0.6999], ["Si", 0.2345, 0.6114, 0.6775], ["O", 0.9513, 0.8081, 0.9113], ["O", 0.4738, 0.4513, 0.769], ["Ti", 0.6772, 0.263, 0.5656], ["N", 0.7042, 0.0624, 0.7848], ["N", 0.8285, 0.516, 0.6297], ["O", 0.2424, 0.3879, 0.7905], ["O", 0.125, 0.6812, 0.5524], ["O", 0.9049, 0.3353, 0.4645], ["O", 0.723, 0.3155, 0.6137], ["O", 0.3583, 0.2603, 0.5206], ["N", 0.3367, 0.9075, 0.4889], ["Ti", 0.3328, 0.2717, 0.8083], ["O", 0.297, 0.7909, 0.5803], ["O", 0.4233, 0.5057, 0.6187], ["Ti", 0.6985, 0.6576, 0.9274], ["N", 0.3236, 0.5871, 0.9188], ["O", 0.2539, 0.6613, 0.7619], ["O", 0.5468, 0.0097, 0.7247], ["Si", 0.6082, 0.0114, 0.5409], ["Ti", 0.343, 0.654, 0.8683], ["N", 0.0413, 0.5289, 0.7711], ["O", 0.606, 0.4472, 0.6964], ["O", 0.6819, 0.1155, 0.9721], ["N", 0.4733, 0.6862, 0.7757], ["N", 0.1271, 0.2281, 0.5631], ["Ti", 0.9667, 0.6289, 0.8009], ["O", 0.7943, 0.6057, 0.9634], ["O", 0.4113, 0.2275, 0.7636], ["N", 0.6824, 0.1676, 0.8888], ["O", 0.9031, 0.3535, 0.9777], ["O", 0.3906, 0.4222, 0.9734], ["O", 0.4545, 0.7591, 0.8623], ["Si", 0.1626, 0.1006, 0.5862], ["O", 0.7691, 0.5807, 0.8839], ["Ti", 0.4863, 0.3301, 0.735], ["Si", 0.8459, 0.8793, 0.929], ["O", 0.5007, 0.9438, 0.5604], ["Ti", 0.8492, 0.8982, 0.6811], ["Si", 0.3799, 0.7034, 0.7372], ["O", 0.8729, 0.8856, 0.9778], ["O", 0.7345, 0.4786, 0.5476], ["N", 0.0835, 0.6466, 0.9573], ["N", 0.9542, 0.4348, 0.5486], ["O", 0.7284, 0.8099, 0.9234], ["N", 0.8135, 0.3264, 0.6885], ["Ti", 0.7178, 0.214, 0.7847], ["Ti", 0.8375, 0.3839, 0.5113], ["N", 0.3212, 0.1248, 0.9552], ["O", 0.6443, 0.1157, 0.5698], ["N", 0.3766, 0.6216, 0.6944], ["O", 0.3026, 0.6361, 0.4936], ["Si", 0.2606, 0.3672, 0.6802], ["N", 0.0695, 0.6282, 0.4785], ["O", 0.8979, 0.2149, 0.9143], ["O", 0.1127, 0.1252, 0.9949], ["Si", 0.8259, 0.3715, 0.6406], ["O", 0.2194, 0.2506, 0.6987], ["Ti", 0.0089, 0.744, 0.51], ["Ti", 0.8774, 0.1747, 0.7081], ["Ti", 0.8898, 0.0529, 0.7949], ["O", 0.2608, 0.4736, 0.5606], ["O", 0.2193, 0.7015, 0.839], ["N", 0.0879, 0.8143, 0.621], ["Si", 0.2904, 0.4932, 0.608], ["O", 0.5913, 0.6315, 0.6504], ["Si", 0.1914, 0.7546, 0.7948], ["Ti", 0.5079, 0.3345, 0.5062], ["O", 0.7159, 0.9253, 0.5428], ["O", 0.835, 0.0039, 0.9101], ["O", 0.8794, 0.4849, 0.8285], ["N", 0.5522, 0.6386, 0.9514], ["N", 0.2498, 0.0214, 0.554], ["Si", 0.7084, 0.3756, 0.7179], ["O", 0.7976, 0.5122, 0.4767], ["O", 0.6691, 0.8067, 0.8216], ["O", 0.1766, 0.1293, 0.4725], ["Ti", 0.2016, 0.0034, 0.4991], ["O", 0.1843, 0.8196, 0.9068], ["Si", 0.6784, 0.9963, 0.7397], ["Ti", 0.1859, 0.565, 0.5122], ["O", 0.556, 0.4424, 0.899], ["Ti", 0.1649, 0.157, 0.9453], ["Ti", 0.8536, 0.5472, 0.5729], ["O", 0.2468, 0.3795, 0.631], ["Si", 0.8931, 0.5311, 0.8748], ["O", 0.5258, 0.0212, 0.9269], ["O", 0.1253, 0.036, 0.9161], ["O", 0.3853, 0.8317, 0.7212], ["N", 0.8653, 0.1985, 0.762], ["O", 0.7094, 0.8583, 0.7464], ["O", 0.8946, 0.6597, 0.5341], ["O", 0.681, 0.3335, 0.8288], ["O", 0.5308, 0.2424, 0.9331], ["Ti", 0.9766, 0.2899, 0.5722], ["O", 0.1511, 0.9595, 0.8435], ["O", 0.4595, 0.9345, 0.7957], ["Ti", 0.5741, 0.3026, 0.8763], ["O", 0.2456, 0.1538, 0.8168], ["O", 0.8741, 0.1218, 0.8434], ["O", 0.1632, 0.7212, 0.6914], ["O", 0.8242, 0.6837, 0.7842], ["O", 0.4001, 0.3776, 0.6884], ["Ti", 0.234, 0.3252, 0.5374], ["Si", 0.8199, 0.1273, 0.8883], ["O", 0.6122, 0.5623, 0.8189], ["Ti", 0.4058, 0.9677, 0.7454], ["O", 0.3791, 0.908, 0.9713], ["O", 0.8875, 0.8171, 0.4759], ["O", 0.6708, 0.2947, 0.4988], ["O", 0.8857, 0.9303, 0.629], ["O", 0.5289, 0.4869, 0.5016], ["Ti", 0.4601, 0.5137, 0.9352], ["Si", 0.1817, 0.726, 0.5956], ["O", 0.9434, 0.3108, 0.6239], ["O", 0.088, 0.8945, 0.4948], ["O", 0.8667, 0.9, 0.8005], ["O", 0.9953, 0.6218, 0.8655], ["Si", 0.6123, 0.1288, 0.9311], ["O", 0.2738, 0.0537, 0.7408], ["O", 0.1827, 0.4059, 0.4941], ["Ti", 0.4878, 0.5284, 0.6681], ["N", 0.7858, 0.0341, 0.7057], ["Ti", 0.357, 0.9039, 0.5499], ["Ti", 0.7375, 0.65, 0.6425], ["O", 0.3312, 0.9736, 0.8935], ["O", 0.843, 0.2481, 0.5452], ["O", 0.1815, 0.9454, 0.6806]]}, "definitions": "The barrier for holes is the channel's valence edge less the insulator's, and that for electrons is the insulator's conduction edge less the channel's. By our own rule, the glass's valence edge passes over one filled level for every 20 anions, which in oxides usually puts it 0.2 to 0.7 eV under the highest, and with nitrogen can put it further. Its conduction edge passes over up to as many empty levels that are spread over fewer than ten atoms.", "run_times": ["r²SCAN and HSE06 on the channel's crystal in our DFT code (8 atoms): 28 s on 16 vCPUs (AMD EPYC).", "melt, quench and vibrations of the glass with PET-MAD, 6 runs (113 atoms): 1,363 to 2,914 s each on 4 vCPUs (AMD EPYC, Intel Xeon).", "r²SCAN relaxation of the glass in our DFT code, 6 runs (113 atoms): 298 to 844 s each on 16 vCPUs (Intel Xeon).", "levels of the glass in our DFT code, once with HSE06 and twice with dielectric-dependent PBE0, 6 runs (113 atoms): 553 to 2,884 s each on 16 vCPUs (AMD EPYC, Intel Xeon).", "melt and quench of the insulator on the channel with PET-MAD, 10 runs (254 atoms): 646 to 1,513 s each on 16 vCPUs (AMD EPYC, Intel Xeon).", "r²SCAN relaxation of the stack in our DFT code, 10 runs (254 atoms): 183 to 639 s each on 16 vCPUs (AMD EPYC, Intel Xeon)."]}